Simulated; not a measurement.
{"formula": "La8CoNiPt2", "space_group": "P2/m", "property": "magnetic ground state among collinear orders", "method": {"name": "r²SCAN", "program": "dft", "known_error": "On metals of V to Ni other than oxides and halides in our tests, it told rightly whether a magnet has a net moment or is an antiferromagnet in 82 of 96, made strong magnets' net moments 14% too large on average, and gave moments to 13 of 22 that have no magnetic order. Its competing phases and elements may have used any of our builds. Put on one zero, their energies agreed within 0.13 meV per atom in nine of ten, but about one magnetic run in fifty ended in another state."}, "notes": ["The moments are spins alone, and a site's is that within a sphere whose radius is about 0.4 of its atom's shortest bond.", "The values with spin–orbit coupling rest on a further run, with no atom moved and the spins started along c. All the others leave it out.", "The polarisation is averaged over about 0.1 eV.", "Moments that are too large can reverse the polarisation's sign, as they do in iron.", "r²SCAN puts the magnetic metals Cr, Fe and Co too low in energy beside many of their compounds, so one that has been made can seem unstable, most of all where that element is among its competing phases.", "In our tests r²SCAN made most magnetic metals' net moments too large, a few by over half. A weak moment can be several times too large, and even a large one may not be real."], "caution": "Some of these results are doubtful; see the notes after them.", "values": {"magnetic_order": "ferromagnetic", "kind_of_order_is_decided_in_this_method": false, "net_moment_μB_per_formula_unit": 0.79, "magnetisation_T": 0.024, "site_moments_μB": {"Co": 0.22, "Ni": 0.06}, "spin_polarisation_at_fermi_level_percent": 4, "with_spin_orbit": {"sizes_of_spin_moments_μB": {"Co": 0.17}, "net_spin_moment_μB_per_formula_unit": 0.57}, "without_it_on_the_same_k_points": {"sizes_of_spin_moments_μB": {"Co": 0.19}, "net_spin_moment_μB_per_formula_unit": 0.62}, "list_of_orders": [{"order": "parallel spins", "energy_meV_per_magnetic_atom": 0}, {"order": "no moments", "energy_meV_per_magnetic_atom": 6.2}]}, "structure": {"cell": {"a": 6.256, "b": 8.778, "c": 6.919, "beta": 89.07}, "sites": [["La", "2m", 0.3791, 0, 0.7488], ["La", "2n", 0.3846, 0.5, 0.7504], ["La", "4o", 0.1144, 0.242, 0.2261], ["Co", "1a", 0, 0, 0], ["Ni", "1b", 0, 0.5, 0], ["Pt", "2l", 0.5, 0.2509, 0.5]], "relaxed_in": "r²SCAN", "starting_structure": "a calculated one from the Alexandria database"}, "ground_state": {"method": "r²SCAN", "program": "dft", "energy_above_hull_meV_per_atom": 99}, "notes_on_the_results": {"notes": ["By their coarse meshes of k-points, the list's energies can be several meV off.", "The magnetic order is undecided, since a rougher run with opposed spins, which are slight within the atomic spheres, ended near or below parallel spins and wasn't followed up. The values are for the lowest of the other states. DFT often gives a metal weak moments that the real one lacks, so this one's may not be real.", "No state is clearly lower than this one, of those found from 13 collinear starts. The list's distances and energies, per Co, are from rougher runs with fewer k-points, on the structure relaxed from parallel spins. With the full k-points, and relaxed only where that promised a gain, the best other state lies 10.7 meV per Co higher. Most of the moment lies outside the spheres of the atoms that count as magnetic, so these energies aren't couplings between those atoms' spins. One rougher run, whose opposed spins are slight within the atomic spheres, ended 0.7 meV per Co below parallel spins, and isn't counted among the other states. So parallel spins may lead by less or not at all."]}}